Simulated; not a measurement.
{"formula": "Mn3NiN", "space_group": "Pm-3m", "property": "optical response and colour of a metal", "method": {"name": "r²SCAN", "program": "dft", "known_error": "In our tests on 21 metals, its reflectance near 633 nm missed the measured one by 4 percentage points in the median, but by 19 to 28 in copper, TiN and AuAl₂, and in an earlier test by 38 in VN."}, "notes": ["The spectrum is that of independent particles, without local fields or spin–orbit coupling. The free electrons' damping isn't calculated, but taken as 0.1 eV. The transitions between bands are smeared by 0.1 eV, and their lifetimes, which would smooth peaks and dips, are left out.", "A reflectance is a flat surface's at normal incidence, and the colour is that of its mirror reflection in daylight. They and ε are means over polarisations. The film is free-standing and has that mean ε, and the sunlight is AM1.5G. The sphere is far smaller than the wavelength, and a value for a range is a mean over photon energy.", "These are the figures of the magnetic order that is given, and can change much with that order. The plasma energy and colour can be far off if the moments are false. Its magnetic order, with its orbitals, has less symmetry than the structure, and so adds to any difference between polarisations. Domains, or warmth, would average that part out.", "The lowest plasmon is taken as the first energy at which ε₁ rises through zero with an ε₂ under 2, or under 5 if that zero is sharp. The strongest peak of energy loss can lie far higher. Over 8 eV ε₁ often grazes zero, so the plasmon can be many eV wide, and another zero could have counted. Its energy hasn't been tested against measurement.", "The remaining notes are on the crystal's structure and ground state.", "r²SCAN can give a metal moments that are too large, or that the real one lacks, and can choose the wrong order.", "r²SCAN's large moments on Mn made several metals' volumes over 5% too large in our tests."], "caution": "The crystal's structure or ground state is in some doubt; see the notes after the results.", "values": {"unscreened_plasma_energy_of_free_electrons_eV": 3.03, "polarisation_of_plasmon_and_onset": "in the direction in which the crystal conducts best", "lowest_plasmon_eV": 12.41, "interband_onset_eV": null, "reflectance_percent": {"450 nm": 49, "550 nm": 50, "633 nm": 50, "650 nm": 50}, "permittivity_at_633_nm": {"ε1": 3.5, "ε2": 19}, "interband_ε2": {"0.5 eV": 39, "0.75 eV": 30, "1 eV": 26, "1.25 eV": 26, "1.5 eV": 22, "2 eV": 19, "3 eV": 13, "5 eV": 7.7}, "colour_CIELAB": {"L*": 76, "a*": 0, "b*": 1, "C*": 1}, "sunlight_absorbed_by_an_opaque_piece_percent": 47, "daylight_through_a_10_nm_film_percent": 24, "width_of_hyperbolic_range_eV": null, "absorption_of_a_small_sphere_in_water_um2_per_um3": {"400 to 700 nm": 15, "700 to 1350 nm": 5.4}, "mean_interband_ε2_from_800_to_2500_nm": 28}, "structure": {"cell": {"a": 3.88}, "sites": [["Mn", "3c", 0, 0.5, 0.5], ["Ni", "1a", 0, 0, 0], ["N", "1b", 0.5, 0.5, 0.5]], "relaxed_in": "r²SCAN", "starting_structure": "a measured one from the Crystallography Open Database"}, "ground_state": {"method": "r²SCAN", "program": "dft", "energy_above_hull_meV_per_atom": 53, "magnetic_order": "antiferromagnetic"}, "notes_on_the_results": {"notes": ["The free electrons' plasma energy is 3.03 eV (3.4 along a, 3.4 along b and 2.1 along c). The plasmon is given for light polarised in the direction in which the crystal conducts best. That polarisation's ε₁ first rises through zero at 1.03 eV, but with an ε₂ of 22 that is too damped to count as a plasmon. The lowest zero that is sharp, or has little loss, is the plasmon at 12.41 eV.", "For light polarised in the direction in which the crystal conducts best, the ε₂ of the transitions between bands is already over 1 at 0.3 eV, the lowest energy that is looked at, so no onset is given. A clear window, in which it stays under 1 just above the plasmon, is looked for only where the plasmon lies under 5 eV.", "At 633 nm, depending on the polarisation, the reflectance runs from 48 to 51%, a contrast of 3 points.", "The absorption of a small sphere of it in water has no strong, clear peak between 0.5 and 5 eV, but rises to 64 μm² per μm³ by 5 eV. The sphere's plasmon needs ε₁ near −3.5 and a small ε₂.", "From 3.15 eV to 3.81 eV, ε₁ is negative for one polarisation and positive for another, and that is the widest of several such stretches. But to count as hyperbolic it has to be larger in size than ε₂ in both, and no such range is 0.05 eV wide. Within that stretch it comes nearest at 3.67 eV, where ε is −2.2 + 12i along c and 1.9 + 11i along b.", "The order of its spins splits polarisations that the structure makes alike, so its contrast between polarisations and any hyperbolic range may owe something to that order, and aren't given as values.", "The remaining notes are on the crystal's structure and ground state.", "In its magnetic order, a distortion strains the crystal by up to 0.8% and shifts atoms by up to 0.06 Å, which is averaged out in the structure that is given."]}, "run_times": {"this_property": ["r²SCAN single point with independent-particle optics (10 atoms, 810 k-points, 79 empty bands, spin-polarised): 23 min on 16 vCPUs (AMD EPYC)."]}}